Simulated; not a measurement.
{"formula": "Mg2ScCr3S8", "space_group": "R-3m", "property": "magnetic ground state among collinear orders", "method": {"name": "r²SCAN", "program": "dft", "known_error": "On insulators without a U in our tests, it told rightly whether a magnet has a net moment or is an antiferromagnet in 124 of 135, missed measured ordered moments by 0.4 μB on average, and gave an order to 9 of 22 that really have none. Its competing phases and elements may have used one too. Put on one zero, their energies agreed within 0.13 meV per atom in nine of ten, but about one magnetic run in fifty ended in another state."}, "notes": ["The moments are spins alone, and a site's is that within a sphere whose radius is about 0.4 of its atom's shortest bond.", "A label such as S1 counts that element's sites, in the structure's order."], "caution": "Some of these results are doubtful; see the notes after them.", "values": {"magnetic_order": "antiferromagnetic", "kind_of_order_is_decided_in_this_method": true, "net_moment_μB_per_formula_unit": 0.0, "site_moments_μB": {"Cr": [2.79, -2.79], "S1": [0.07, -0.07], "S2": [0.04, -0.04]}, "list_of_orders": [{"order": "the ground state's order (spins opposed in none of the Cr–Cr pairs at 3.64 Å and half at 6.31 Å)", "energy_meV_per_magnetic_atom": -2.4}, {"order": "parallel spins", "energy_meV_per_magnetic_atom": 0}, {"order": "spins opposed in 1/3 of the Cr–Cr pairs at 3.64 Å and half at 6.31 Å", "energy_meV_per_magnetic_atom": 8.3}, {"order": "spins opposed in 2/3 of the Cr–Cr pairs at 3.64 Å and 1/3 at 6.31 Å", "energy_meV_per_magnetic_atom": 21}]}, "structure": {"cell": {"a": 7.28, "c": 17.864}, "sites": [["Mg", "6c", 0, 0, 0.3756], ["Sc", "3a", 0, 0, 0], ["Cr", "9d", 0.5, 0, 0.5], ["S", "6c", 0, 0, 0.2374], ["S", "18h", 0.1549, 0.8451, 0.0919]], "relaxed_in": "r²SCAN", "starting_structure": "a calculated one from the Materials Project"}, "ground_state": {"method": "r²SCAN", "program": "dft", "energy_above_hull_meV_per_atom": 21}, "notes_on_the_results": {"notes": ["By their coarse meshes of k-points, the list's energies can be several meV off.", "Spins are parallel out to 3.64 Å, and opposed in half of the Cr–Cr pairs at 6.31 Å and in half at 7.28 Å. The spins form alternating (001) layers, 6.0 Å apart.", "This is the lowest state found from eight collinear starts. The list's distances and energies, per Cr, are from rougher runs with fewer k-points, on the structure relaxed from parallel spins. With the full k-points, and relaxed only where that promised a gain, this state lies 2.4 meV per Cr below parallel spins. Relaxing this order promised next to no gain, so its structure is the one to which the parallel start relaxed. The list leaves out further states, from +22 up.", "Without a U, the gap in r²SCAN of a compound with moments on an open d shell can be several times too narrow."]}}